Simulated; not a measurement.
{"formula": "Ti5Pd4Zn", "space_group": "Pmmm", "property": "plasma frequency and Fermi velocity", "method": {"name": "r²SCAN", "program": "The DFT code and BoltzTraP2 26.3.1", "known_error": "In our tests on 28 metals, its plasma frequencies missed the measured ones by 13% in the median and were mostly too high, most of all in the magnets Fe and FeSn, at 1.7 and 2.6 times the measured."}, "notes": ["BoltzTraP2 interpolated the bands from 15651 irreducible k-points. The sums over the Fermi surface are at 300 K, without spin–orbit coupling. The plasma frequency is Drude's, unscreened. All electrons are taken to have one mean free path λ, which isn't calculated. Correlations that make electrons heavier are left out.", "These are the figures of the magnetic order that is given, and can change much with that order.", "The remaining notes are on the crystal's structure and ground state.", "r²SCAN can give a metal moments that are too large, or that the real one lacks, and can choose the wrong order."], "values": {"plasma_frequency_eV": 4.02, "rms_fermi_velocity_1e5_m_per_s": 3.55, "resistivity_times_mean_free_path_1e-16_ohm_m2": 11.5, "lowest_plasma_frequency_eV": 3.4, "highest_plasma_frequency_eV": 4.6, "resistivity_times_mean_free_path_along_best_axis_1e-16_ohm_m2": 9.31, "resistivity_times_mean_free_path_along_worst_axis_1e-16_ohm_m2": 15.7}, "structure": {"cell": {"a": 2.83, "b": 3.859, "c": 14.12}, "sites": [["Ti", "1a", 0, 0, 0], ["Ti", "2q", 0, 0, 0.2003], ["Ti", "2q", 0, 0, 0.4018], ["Pd", "2t", 0.5, 0.5, 0.1003], ["Pd", "2t", 0.5, 0.5, 0.3019], ["Zn", "1h", 0.5, 0.5, 0.5]], "relaxed_in": "r²SCAN", "starting_structure": "a calculated one from the Alexandria database"}, "ground_state": {"method": "r²SCAN", "program": "dft", "energy_above_hull_meV_per_atom": 41, "magnetic_order": "antiferromagnetic"}, "notes_on_the_results": {"notes": ["The plasma frequency is 4.60 eV along b, 3.96 along a and 3.40 along c, with a root mean square of 4.02. On their own k-mesh, these sums have 0.75 states per eV and atom at the Fermi level.", "The resistivity times λ is 9.31 × 10⁻¹⁶ Ω m² along b, 11.2 along a and 15.7 along c, with a harmonic mean of 11.5.", "The remaining notes are on the crystal's structure and ground state.", "The crystal's relaxation began in space group P4/mmm with 10 atoms in the primitive cell, and didn't keep that symmetry."]}, "run_times": {"this_property": ["r²SCAN single point with band energies, 96 runs (20 atoms, 288 k-points, spin-polarised): from 49 s (bands at 307 k-points) to 4.3 min (bands at 299 k-points) on 16 vCPUs, summing to 3.3 h.", "BoltzTraP2, band interpolation and Boltzmann transport, 5 runs (20 atoms): from 6 s (32 bands, 60 irreducible k-points) to 37 s (40 bands, 2,115 irreducible k-points) on 4 vCPUs (AMD EPYC), summing to 69 s.", "BoltzTraP2, band interpolation and Boltzmann transport, 2 runs (20 atoms, 40 bands): 2.9 min (5,691 irreducible k-points) and 17 min (15,651 irreducible k-points) on 32 vCPUs.", "Together these used 63 vCPU-hours."]}}